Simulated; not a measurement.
{"formula": "V8Mn", "space_group": "I4/mmm", "property": "magnetic moments under pressure", "method": {"name": "r²SCAN, from cells of slightly less and more volume with the shape and atoms relaxed, at 0 K", "program": "dft", "known_error": "In our tests of r²SCAN on three strongly magnetic metals, the net moment's fall with pressure was within 12% of the measured one in two of them, but three times too small in YFe₂, and in 29 crystals whose d ln m/d ln V was 1 or more, another meta-GGA found no magnetic order in half, and typically differed by a factor of two in the rest."}, "notes": ["The remaining notes are on the crystal's structure and ground state.", "r²SCAN can give a metal moments that are too large, or that the real one lacks, and can choose the wrong order."], "caution": "Some of these results are doubtful; see the notes after them.", "structure": {"cell": {"a": 8.902, "c": 2.936}, "sites": [["V", "8h", 0.3372, 0.3372, 0], ["V", "8i", 0.3337, 0, 0], ["Mn", "2a", 0, 0, 0]], "relaxed_in": "r²SCAN", "starting_structure": "a calculated one from the Alexandria database"}, "values": {"log_moment_slope_with_log_volume": null, "hydrostatic_bulk_modulus_GPa": 138}, "ground_state": {"method": "r²SCAN", "program": "dft", "energy_above_hull_meV_per_atom": 14, "magnetic_order": "ferrimagnetic", "kind_of_order_is_decided_in_this_method": false}, "notes_on_the_results": {"notes": ["With 2% less and more volume (steps of 0.02 in ln V), and the shape and atoms relaxed, in the same magnetic order, the pressure changes by +3.09 and −2.44 GPa, which is a bulk modulus of 138 GPa. Each 1% of volume changes a by 0.35% and c by 0.30%.", "The integral of the spin density's size, which is 0.40 μB per atom, changes by −77.69% when squeezed and by +44.92% when stretched, but some spins turn over, so no slope is given.", "The remaining notes are on the crystal's structure and ground state.", "The magnetic order is undecided, since the lowest states are too close to rank with confidence."]}, "run_times": {"this_property": ["r²SCAN relaxation in a fixed cell, 6 runs (9 atoms, 768 k-points, spin-polarised): from 27 s (3 steps) to 86 s (5 steps) on 16 vCPUs (AMD EPYC), summing to 4.6 min."]}}